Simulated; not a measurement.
{"formula": "CsPbI2Br", "space_group": "Pnma", "property": "the gap in a hybrid whose exact exchange follows the crystal's screening at every distance", "method": {"name": "a range-separated dielectric-dependent hybrid, starting from the crystal as relaxed in r²SCAN+rVV10", "program": "dft", "run_in": "DD-RSH-CAM with spin–orbit coupling", "in_general": "DD-RSH-CAM (Chen et al., 2018, Phys. Rev. Materials 2, 073803) has full exact exchange at short range, and at long range a share 1/ε∞, by r²SCAN. Elements beyond Ni bring spin–orbit coupling, except beside some lanthanides. Zero-point motion is omitted. On 37 semiconductors without O or Cu, at measured cells, its mean error was 0.16 eV, and plain HSE06's 0.22. Many oxides' gaps are 0.5 to 1 eV too wide. The DFT code gives the permittivity, the screening and the levels. Our own scripts fit the range, and find the band edges, taking levels between the k-mesh's points from a like hybrid of shorter range.", "caveats": ["The real perovskite has I and Br mixed. This is an ordered model of it."]}, "values": {"band_gap_by_DD-RSH-CAM_in_eV": 1.92, "excess_of_the_least_direct_gap_over_the_band_gap_by_DD-RSH-CAM_in_eV": 0, "electronic_permittivity_by_r²SCAN": 4.65, "inverse_range_of_the_screening_in_Å⁻¹": 1.08}, "structure": {"cell": {"a": 8.96, "b": 11.59, "c": 8.555}, "sites": [["Cs", "4c", 0.0803, 0.25, 0.5038], ["Pb", "4a", 0, 0, 0], ["I", "8d", 0.2025, 0.5485, 0.6979], ["Br", "4c", 0.4802, 0.25, 0.5877]], "relaxed_in": "r²SCAN+rVV10", "starting_structure": "a guess, made by putting Br on a third of the I sites of the black orthorhombic CsPbI3 from the Crystallography Open Database"}, "notes_on_the_results": {"notes": ["The DFT code calculated the crystal as relaxed in r²SCAN+rVV10, with no atom moved, and made its orbitals self-consistent in the dielectric-dependent hybrid DD-RSH-CAM. Here its share of exact exchange falls from 100% at short range to 21.5% at long range, and the rest is PBE's. The share is half way down when two electrons are 0.44 Å apart.", "The share at long range is the inverse of the electronic permittivity, which by perturbation theory in r²SCAN is 4.65, the mean of the principal values 4.15, 4.81 and 4.99.", "The inverse range, μ = 1.08 Å⁻¹, is fitted to the screening, as calculated at 2000 wavevectors in the random-phase approximation on r²SCAN's bands.", "Band gap in DD-RSH-CAM, with spin–orbit coupling: 1.92 eV, direct, at Γ. Without the coupling the band gap is 2.95 eV. The change that the coupling makes was found on a coarser k-mesh."]}, "run_times": {"this_calculation": ["r²SCAN DFPT permittivity and Born charges with their ground state (20 atoms, 24 k-points, 90-point k-mesh for the density and further k-points of its own for the field's response): 3.5 min on 16 vCPUs (AMD EPYC).", "RPA@r²SCAN dielectric matrix at one q-point with its ground state (20 atoms, 1 k-point, 3,706 empty bands, 100 eV screening cutoff): 2.1 min on 16 vCPUs (AMD EPYC).", "DD-RSH-CAM single point, 2 runs (20 atoms): 2.7 min (4 k-points) and 4.5 min (12 k-points) on 32 vCPUs (AMD EPYC).", "DD-RSH-CAM's screened stand-in single point with band energies, 2 runs (20 atoms): 2.1 min (4 k-points, bands at 1 k-point) and 6.8 min (12 k-points, bands at 2 k-points) on 32 vCPUs (AMD EPYC).", "r²SCAN+SOC single point with band energies (20 atoms, 8 k-points, with a search for the band edges over many further k-points): 44 s on 16 vCPUs (Intel Xeon).", "DD-RSH-CAM+SOC single point (20 atoms, 4 k-points): 12 min on 32 vCPUs (AMD EPYC).", "Together these used 16 vCPU-hours."]}}